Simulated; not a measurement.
{"series": "AlH3(N(CH3)3)* → AlH3* + N(CH3)3* on Al₃Sc(111)", "what_changes": "the layer that covers the face", "about": "These values are gathered from the members' own records, and the series may have further members that aren't given here. A pair of members is compared in the methods that have both. The methods disagree on it if two put it in opposite orders, each by more than any stated margin, and it's otherwise too close to tell if one is within that margin. Signs are counted likewise. A percentage is null where the mean size is within the margin. Agreement between methods doesn't show that they're right.", "quantities": [{"quantity": "the top above the free molecule, in eV", "methods_and_checks": ["Plane-wave PAW DFT. rev-vdW-DF2 made the structures and vibrations, from starts that learned potentials proposed, and r²SCAN+rVV10, optB88-vdW and RPBE are single points on those structures. optB88-vdW is close kin to rev-vdW-DF2, so their agreement shows little. RPBE has no dispersion, so it binds large fragments too weakly, to the slab and to each other. A star marks what is adsorbed. Energies are electronic, with no zero-point energy unless they say so. PET-MAD ran with D3 dispersion. A covered cell keeps its whole layer, and no barrier to getting through that is counted. Against 15 barriers of small molecules on Ru, Rh, Ir and NiAl, derived from measurements (three are those of functionals that match molecular beams, one of them RPBE), the mean absolute error was 0.41 eV (46% of the mean size) in rev-vdW-DF2, 0.50 (55%) in r²SCAN+rVV10, 0.35 (39%) in optB88-vdW and 0.16 (18%) in RPBE. On average rev-vdW-DF2 put the 7 from the gas 0.56 eV (77%) too low, the 5 splittings on the surface 0.29 eV (31%) too low and the 3 recombinations 0.28 eV (22%) too high. In rev-vdW-DF2, 29 differences between them of over 0.2 eV (0.87 on average) were 58% off, and 86% had the right sign. So rev-vdW-DF2 missed our pass mark (0.2 eV and 25%, with differences under 50% off and 85% right in sign). RPBE met it. Trends between faces are barely tested. No measured case had a halogen, a precursor or a large ligand, or was on Mo or a silicide. That check is of clean faces. Among spectators only two values were checked, water's binding among O on Ru and CO's barrier to burning among O on Rh (with 0.44 of a layer, against the measured 0.5), and the mean absolute error was 0.18 eV (20% of the mean size) in rev-vdW-DF2, 0.33 (37%) in r²SCAN+rVV10, 0.18 (21%) in optB88-vdW and 0.27 (30%) in RPBE. These are too few for a pass."], "members": [{"member": "none", "rev-vdW-DF2": -0.85, "r²SCAN+rVV10": -0.86, "optB88-vdW": -0.87, "RPBE": -0.18}, {"member": "(MeCp)*, 5 in the cell, or 2.5 a nm² (MeCp is methylcyclopentadienyl, C6H7)", "note": "Its own record lists doubts. ", "rev-vdW-DF2": -0.32, "r²SCAN+rVV10": -0.36, "optB88-vdW": -0.43, "RPBE": 0.89}, {"member": "Me-amd*, 5 in the cell, or 2.5 a nm² (Me-amd is N,N'-dimethylacetamidinate, C4H9N2)", "note": "On the lowest proposed path DFT couldn't converge this step's saddle, so the barrier is only an estimate, which may be too high or too low. Its own record lists doubts. ", "rev-vdW-DF2": -0.55, "optB88-vdW": -0.69, "RPBE": 0.36}, {"member": "acac*, 5 in the cell, or 2.5 a nm² (acac is acetylacetonate, C5H7O2)", "note": "Its own record lists doubts.", "rev-vdW-DF2": 0.42, "r²SCAN+rVV10": 0.52, "optB88-vdW": 0.4, "RPBE": 1.1}, {"member": "(Cp)*, 6 in the cell, or 3.0 a nm² (Cp is cyclopentadienyl, C5H5)", "note": "In DFT a rough band between a minimum of the reactants and one of the products showed no saddle above both, so the top is the highest minimum on it. Its own record lists doubts.", "rev-vdW-DF2": -0.66, "r²SCAN+rVV10": -0.59, "optB88-vdW": -0.72, "RPBE": 0.4}, {"member": "N(CH3)2*, 4 in the cell, or 3.4 a nm²", "note": "On the lowest proposed path DFT couldn't converge this step's saddle, so the barrier is only an estimate, which may be too high or too low. Its own record lists doubts. ", "rev-vdW-DF2": -0.06, "r²SCAN+rVV10": -0.03, "optB88-vdW": -0.12, "RPBE": 1.32}, {"member": "I*, 6 in the cell, or 5.2 a nm²", "note": "In DFT a rough band between a minimum of the reactants and one of the products showed no saddle above both, so the top is the highest minimum on it. Its own record lists doubts.", "rev-vdW-DF2": 0.0, "r²SCAN+rVV10": -0.02, "optB88-vdW": -0.03, "RPBE": 0.82}, {"member": "Cl*, 8 in the cell, or 6.9 a nm²", "note": "On the lowest proposed path DFT couldn't converge this step's saddle, so the barrier is only an estimate, which may be too high or too low. Its own record lists doubts.", "r²SCAN+rVV10": -0.59, "optB88-vdW": -0.54, "RPBE": 0.41}, {"member": "Sc*, 12 in the cell, or 10.3 a nm²", "note": "Its own record lists doubts.", "rev-vdW-DF2": -2.17, "r²SCAN+rVV10": -2.33, "optB88-vdW": -2.18, "RPBE": -1.36}, {"member": "Al*, 19 in the cell, or 16.4 a nm²", "note": "On the lowest proposed path DFT couldn't converge this step's saddle, so the barrier is only an estimate, which may be too high or too low. Its own record lists doubts. ", "rev-vdW-DF2": -0.62, "r²SCAN+rVV10": -0.5, "optB88-vdW": -0.67, "RPBE": 0.06}]}]}